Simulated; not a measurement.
{"formula": "La2HfO5", "space_group": "Pnma", "property": "lattice thermal conductivity", "of": {"temperature_K": 300}, "method": {"name": "the phonons' Boltzmann equation with three-phonon, four-phonon and isotope scattering, and wave-like tunnelling between branches, on forces from r²SCAN", "program": "The DFT code, phono3py 4.13 and FourPhonon 1.3, with our own scripts for the force constants", "known_error": "In our test of r²SCAN near 300 K on 44 crystals that are bonded in three dimensions, it lay typically 13% above single crystals' measured values and 50% above polycrystals', and one in ten was off by a factor of 2."}, "notes": ["The crystal is taken as perfectly ordered, and any mixing of its elements on one kind of site, as in a solid solution, would usually lower the conductivity, and greatly if their masses differ widely.", "The conductivity is a mean over directions, for the perfect lattice as it is at 0 K, whether or not that survives to this temperature.", "The force constants were fitted to the forces in 46 randomly displaced supercells, with Born charges found by perturbation theory with r²SCAN.", "The strongest bonds set the cubic forces' share, which says little of a loosely held atom.", "The carriers' medians are weighted by the heat that each mode carries, and that of the free path needn't be the product of the other two. These medians follow whichever modes still carry the heat, so more scattering can raise them.", "The carriers' speed along a direction is only its part that way, and the figures that name no direction are of the mean.", "Branches are counted from the lowest at each wavevector.", "The phonons' mesh has 165 wavevectors, and a listed mode's share of the heat is that of all its equivalent wavevectors together. The modes nearest Γ also stand for the longer waves that the mesh misses, so their shares, and those of the lowest frequencies, depend on the mesh.", "Tunnelling between branches is in the conductivity, and is left out of the shares of the heat and of the medians.", "The grains' walls are taken to scatter every phonon. The values by axis within one grain have the bulk crystal's tunnelling.", "An element's sites are numbered in the order in which the structure lists them.", "Wavevectors q are in the reciprocal axes of the conventional cell.", "The values leave out spin–orbit coupling.", "The remaining notes are on the crystal's structure and ground state.", "The gap in r²SCAN is typically 20 to 30% too narrow, by our tests."], "structure": {"cell": {"a": 11.179, "b": 3.945, "c": 11.897}, "sites": [["La", "4c", 0.1101, 0.25, 0.2212], ["La", "4c", 0.1324, 0.25, 0.5629], ["Hf", "4c", 0.179, 0.25, 0.8821], ["O", "4c", 0.0118, 0.25, 0.8403], ["O", "4c", 0.2304, 0.25, 0.046], ["O", "4c", 0.2642, 0.25, 0.3857], ["O", "4c", 0.2632, 0.25, 0.7327], ["O", "4c", 0.4966, 0.25, 0.1023]], "relaxed_in": "r²SCAN", "starting_structure": "a calculated one from the Materials Project"}, "values": {"conductivity_W_per_m_K": 5.4, "conductivity_by_axis_W_per_m_K": {"a": 3.8, "b": 8.7, "c": 3.8}, "isotopically_pure_conductivity_W_per_m_K": 5.4, "conductivity_in_100_nm_grains_W_per_m_K": 3.3, "conductivity_by_axis_within_one_100_nm_grain_W_per_m_K": {"a": 2.3, "b": 5.5, "c": 1.9}, "frequency_below_which_heat_is_carried_in_100_nm_grains_cm-1": {"50%": 69, "90%": 172}, "percent_of_heat_by_the_lowest_three_branches_in_100_nm_grains": 46, "lattice_thermal_diffusivity_mm2_per_s": 2.6, "isochoric_heat_capacity_MJ_per_m3_K": 2.07, "heat_carriers": {"median_free_path_nm": 59, "median_speed_km_per_s": 2.5, "median_lifetime_ps": 22, "percent_of_heat_capacity_that_carries_half_the_heat": 0.57}, "heat_carriers_along_the_best_direction": {"median_speed_km_per_s": 2.2, "median_lifetime_ps": 15, "percent_of_heat_capacity_that_carries_half_the_heat": 0.69}, "heat_carriers_along_the_worst_direction": {"median_speed_km_per_s": 2.1, "median_lifetime_ps": 38, "percent_of_heat_capacity_that_carries_half_the_heat": 0.09}, "frequency_below_which_heat_is_carried_cm-1": {"50%": 46, "90%": 135}, "percent_of_heat_by_frequency_cm-1": {"0 to 20": 3, "20 to 40": 40, "40 to 60": 21, "60 to 80": 12, "80 to 100": 7, "100 to 120": 4, "120 to 140": 4, "140 to 160": 2, "160 to 180": 1, "180 to 200": 1, "over 200": 5}, "percent_of_heat_by_branch": {"1": 19, "2": 36, "3": 11, "4": 3, "5": 4, "6": 2, "7 to 96": 25}, "modes_that_carry_the_most_heat": [{"branch": 2, "at": "q = (0, 1/11, 0)", "equivalent_wavevectors": 2, "frequency_cm-1": 25, "speed_km_per_s": 3.2, "lifetime_ps": 180, "percent_of_heat": 6.6}, {"branch": 2, "at": "q = (0, 0, 1/3)", "equivalent_wavevectors": 2, "frequency_cm-1": 30, "speed_km_per_s": 3.0, "lifetime_ps": 160, "percent_of_heat": 6.6}, {"branch": 2, "at": "q = (1/5, 0, 1/3)", "equivalent_wavevectors": 4, "frequency_cm-1": 34, "speed_km_per_s": 2.9, "lifetime_ps": 72, "percent_of_heat": 4.1}, {"branch": 2, "at": "q = (1/5, 1/11, 0)", "equivalent_wavevectors": 4, "frequency_cm-1": 29, "speed_km_per_s": 3.0, "lifetime_ps": 70, "percent_of_heat": 3.6}, {"branch": 3, "at": "q = (0, 1/11, 0)", "equivalent_wavevectors": 2, "frequency_cm-1": 43, "speed_km_per_s": 5.1, "lifetime_ps": 38, "percent_of_heat": 3.5}, {"branch": 3, "at": "q = (1/5, 0, 0)", "equivalent_wavevectors": 2, "frequency_cm-1": 29, "speed_km_per_s": 4.6, "lifetime_ps": 58, "percent_of_heat": 3.0}, {"branch": 1, "at": "q = (1/5, 1/11, 0)", "equivalent_wavevectors": 4, "frequency_cm-1": 28, "speed_km_per_s": 2.8, "lifetime_ps": 66, "percent_of_heat": 2.9}, {"branch": 2, "at": "q = (1/5, 0, 0)", "equivalent_wavevectors": 2, "frequency_cm-1": 18, "speed_km_per_s": 3.0, "lifetime_ps": 110, "percent_of_heat": 2.3}], "heat_capacity_weighted_anharmonic_linewidth_percent_of_frequency": 2.4, "cubic_forces_at_classical_thermal_displacements_percent_of_harmonic": 14, "four_phonon_percent_of_heat_carrying_phonons_scattering": 4, "tunnelling_percent_of_conductivity": 8}, "ground_state": {"method": "r²SCAN", "program": "dft", "energy_above_hull_meV_per_atom": 30, "magnetic_order": "none"}, "notes_on_the_results": {"notes": ["The conductivity would be 4% higher without four-phonon scattering, and 1% lower in the relaxation-time approximation.", "Our own correction for the longest sound waves, which phono3py's mesh samples poorly, gives 17% of the conductivity.", "Tunnelling isn't calculated again for the mean values without four-phonon scattering, with one isotope of each element and in grains, but is held at 0.42 W/(m K).", "By the fitted force constants, the lowest optical mode at Γ is 51 cm⁻¹, with 56% of its kinetic energy on Hf, 30% on La (30% on La1) and 14% on O; and the lowest mode of the waves that double the cell, at q = (0, 0, 1/2), is 35 cm⁻¹, moving the atoms mostly along a, with 48% of its kinetic energy on La (27% on La1 and 21% on La2), 37% on Hf and 15% on O. Under 40 cm⁻¹ the fit can be off by tens of cm⁻¹, and can hide a weak instability.", "A separate calculation of its harmonic spectrum, by frozen waves, found no imaginary mode at its own wavevectors."]}, "run_times": {"this_property": ["Drawing of randomly displaced supercells: 2 s on 4 vCPUs (Intel Xeon).", "r²SCAN single point, 40 runs: from 13 s (128 atoms, 1 k-point) to 65 s (160 atoms, 4 k-points) on 16 vCPUs (AMD EPYC), summing to 20 min.", "r²SCAN single point, 10 runs (96 atoms, 1 k-point): 23 to 33 s each on 4 vCPUs (AMD EPYC), summing to 4.7 min.", "r²SCAN DFPT permittivity and Born charges with their ground state (32 atoms, 20 k-points, further k-points of its own for the field's response): 39 s on 16 vCPUs (AMD EPYC).", "phono3py and FourPhonon, phonon Boltzmann transport with three-phonon scattering and randomly sampled four-phonon processes, after a fit of force constants to given forces (32 atoms, 165 three-phonon q-points): 5.8 min on 16 vCPUs (AMD EPYC).", "Together these used 7.4 vCPU-hours."]}}